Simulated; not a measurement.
{"formula": "Cd2SeS", "space_group": "P3m1", "property": "point defect", "of": {"defect": "Se on S's site"}, "method": {"name": "HSE06 supercell at one k-point, with the atoms held where r²SCAN+rVV10 left them after a search in PBEsol, and corrected for its size", "program": "VASP 6.6.1, with our DFT code for the band gap and the permittivities, and pydefect 0.10.1 for the correction", "known_error": "This sort of defect wasn't checked systematically, but donors' levels deeper than 0.1 eV were 0.3 eV from measured ones on average, and anion vacancies' 0.5 eV."}, "notes": ["Charges from +2 to −2 were calculated, in a supercell of 48 atoms whose images lie 10.9 Å apart. There, at one mean-value k-point, away from Γ, VASP relaxed 17 defect structures with PBEsol, and then, with r²SCAN+rVV10, the best at each charge that the defect held. A relaxation stops, often at its first step in the second functional, once it is predicted to gain under 4 meV more in the first or 8 meV in the second, and that gain is counted. One that runs out of steps may have up to 50 meV left. The size correction (after Kumagai and Oba) uses a static permittivity of 9.1 to 9.6 by axis.", "VASP then ran HSE06 on one of the defect's structures and on the perfect cell, with the atoms held. Those are the states that were stable in r²SCAN or might become so, and the hybrid hasn't tested any other charge. The valence-band top is the perfect cell's highest level, moved by r²SCAN's step from its k-point to the true top, and the gap of 1.7 eV is HSE06's by our DFT code.", "An electron that might trap itself beside it wasn't sought. Only the nearest neighbours are listed, so longer bonds may be left out.", "The remaining notes are on the crystal's structure and ground state.", "The gap in r²SCAN+rVV10 is typically 20 to 30% too narrow, by our tests."], "structure": {"cell": {"a": 4.227, "c": 6.896}, "sites": [["Cd", "1a", 0, 0, 0], ["Cd", "1b", "1/3", "2/3", 0.4787], ["Se", "1a", 0, 0, 0.6162], ["S", "1b", "1/3", "2/3", 0.111]], "relaxed_in": "r²SCAN+rVV10", "starting_structure": "a calculated one from the Materials Project"}, "values": {"host_band_gap_eV": 1.73, "stable_charges": [0], "transition_levels": []}, "ground_state": {"method": "r²SCAN+rVV10", "program": "our DFT code", "energy_above_hull_meV_per_atom": 7, "magnetic_order": "none"}, "notes_on_the_results": {"notes": ["The defect is neutral at every Fermi level, with no level found in the gap. No positive state was found to be stable in the gap. No negative state was found to be stable in the gap.", "Counting from the valence-band top, the study from r²SCAN+rVV10's energies, in the same gap, has no level in the gap.", "At a charge of 0, it has 4 Cd at 2.64 Å, where S had 4 Cd at 2.55 Å."]}, "run_times": {"this_property": ["Our DFT code, r²SCAN single point, 2 runs (4 atoms): 7 s (144 k-points) and 11 s (450 k-points) on 4 vCPUs (AMD EPYC).", "Our DFT code, r²SCAN single point with band energies, 3 runs (4 atoms): from 7 s (144 k-points, bands at 3 k-points) to 11 s (240 k-points, bands at 4 k-points) on 4 vCPUs (AMD EPYC), summing to 28 s.", "Our DFT code, HSE06 single point (4 atoms, 196 k-points): 14 s on 16 vCPUs (AMD EPYC).", "Our DFT code, r²SCAN DFPT Γ-point phonons, permittivity and Born charges with their ground state (4 atoms, 243 k-points, further k-points of its own for the field's response): 39 s on 16 vCPUs (AMD EPYC).", "pydefect, finite-size charge corrections, 14 runs: 2 to 4 s each on 4 vCPUs (AMD EPYC), summing to 45 s.", "Its runs, timed or not, include those on the perfect crystal, and the semilocal search for the defect's structures."]}}